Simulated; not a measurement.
{"formula": "AgSbO3", "space_group": "C2/m", "property": "spin–orbit splittings at the band edges", "method": {"name": "r²SCAN with spin–orbit coupling", "program": "dft", "known_error": "In our tests on 11 semiconductors with no atom heavier than tellurium, r²SCAN's split-off energies were typically 5% under the measured ones (in Carrier and Wei, arXiv:cond-mat/0403409), while its gaps are usually too narrow, and its spin splittings have had only one test against measurement (Sakano et al., arXiv:1205.3005)."}, "notes": ["The bands, and so the gap, were made self-consistent with spin–orbit coupling, with no atom moved.", "The crystal has an inversion, which with time reversal keeps every level twofold, so no band's spins are split.", "Coordinates of k are in the reciprocal axes of the conventional cell.", "The remaining notes are on the crystal's structure and ground state.", "r²SCAN puts Cu's and Ag's filled d levels too high, so such a compound's gap is typically 0.8 to 1.5 eV too narrow, and can close."], "values": {"r²SCAN_gap_without_the_coupling_eV": 0.66, "r²SCAN_gap_with_the_coupling_eV": 0.63, "valence_top_at": "near k = (0, 0.42, 0)", "conduction_bottom_at": "Γ", "valence_spin_splitting_meV": 0, "valence_spin_splitting_coefficient_α_eV_Å": 0, "conduction_spin_splitting_meV": 0, "conduction_spin_splitting_coefficient_α_eV_Å": 0}, "measured": ["Measured on AgSbO3 (phase not stated): band gap 2.3 eV.", "Measured on AgSbO3 (phase not stated): band gap 2.58 eV."], "structure": {"cell": {"a": 5.392, "b": 9.199, "c": 6.249, "beta": 114.16}, "sites": [["Ag", "4i", 0.2124, 0, 0.4089], ["Sb", "4g", 0, 0.3303, 0], ["O", "4i", 0.2931, 0, 0.8045], ["O", "8j", 0.2157, 0.3104, 0.8068]], "relaxed_in": "r²SCAN", "starting_structure": "a calculated one from the Open Quantum Materials Database"}, "ground_state": {"method": "r²SCAN", "program": "dft", "energy_above_hull_meV_per_atom": 10, "magnetic_order": "none"}, "notes_on_the_results": {"notes": ["Without the coupling, neither edge is a threefold level that lies clear of the other bands, so no split-off energy is given.", "The remaining notes are on the crystal's structure and ground state.", "The crystal lies 10 meV per atom above another structure of this formula, a measured one (COD 4336321) in space group Fd-3m."]}, "run_times": {"this_property": ["r²SCAN+SOC single point with band energies (10 atoms, 5×5×5 k-mesh, with a search for the band edges over many further k-points): 14 s on 16 vCPUs (AMD EPYC)."]}}